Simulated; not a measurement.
{"film": "amorphous In–Ga oxide (In:Ga = 3:1)", "defect": "one H in an oxygen vacancy", "method": "Plane-wave PAW DFT in VASP 6.6.1, with the potentials In_d, Ga_d_GW, Zn, O and H, at 450 eV, in a periodic amorphous cell of about 72 metal atoms, made self-consistent at the one k-point (¼, ¼, ¼). Each run begins with a rough one in PBEsol, which in a charged cell gives a BRMIX warning, as it starts from neutral atoms. Every run is a single point at a structure that r²SCAN relaxed in our DFT code, in a cell that a learned potential had quenched. A defect's structure is a minimum from a search about one site. It needn't be the lowest there, nor its charge the stable one. The cell has one defect for about 100 O, and a uniform background cancels any charge. Its O are matched to the perfect film's by the least movement, which also names any vacant site, and a distance from the defect is from the nearest of that site and its H. r²SCAN and LAK are meta-GGAs, and HSE06 is a screened hybrid. A shift is a core electron's binding energy, as XPS sees it, less its element's mean in the perfect cell. An initial-state shift has no hole, and is that of the depth of r²SCAN's 1s level, for the metals too. A shift with the hole comes from the cost in total energy of taking an electron from one atom's O 1s, In 3d, Ga 2p or Zn 2p shell and out of the cell, while the valence electrons relax, without spin, and the atoms and the other core electrons are held. That cost less the 1s level's depth is set against its mean over eight O, or two atoms of that metal, drawn at random from the perfect cell, and the difference is added to the initial-state shift. A defect's cell is aligned with the perfect one on the levels of the half of the atoms that lie furthest from the defect. The atoms described are any hydroxyl's O, the nearest metal to any H on metal and, where electrons are trapped, the nearby metal or pair of metals whose spheres gain most s electrons in r²SCAN. Beside an H, those must also match the metals that hold the electrons in our DFT code. If that leaves no O or no metal, the most changed one is added, which is that within 4 Å whose 1s level the defect moves most, up or down. In, Ga and Zn count as bonded to O within 2.65, 2.35 and 2.5 Å, and to H within 2.45, 2.2 and 2.25, and H to O within 1.3.", "film's_making": "The film is modelled by 8 cubic, periodic and stoichiometric cells of 180 atoms, with no surface and no hydrogen of their own. A learned potential cooled each from a melt, at 10 K/ps from 1,900 to 700 K, at no pressure. r²SCAN relaxed the cells to zero pressure, though a cube keeps a shear stress of about 1 GPa, and aged them: it put a vacancy (neutral, and +2) or a proton at each O, or a hydride beside each metal atom, relaxed, undid that and relaxed again, and kept any form that was over 0.04 eV lower with no O–O or metal–metal bond. A wider search can still find lower ones. A sputtered or ALD film isn't made so, and its structure may differ.", "known_errors": "An initial-state shift can have the wrong sign beside a defect: in our first 450 or so defects, r²SCAN's hole added 0.4 to 1.0 eV at a hydroxyl, and took 0.3 to 1.0 eV from a metal with trapped electrons, 0.2 ± 0.1 from a hydride's metal and 0.1 ± 0.2 from an O beside a vacancy. Beside a charged defect that was alone, with no free carriers, the shifts would be roughly 0.2 eV higher for each positive charge and lower for each negative one, which can be 100% of them, and that isn't added. The few drawn atoms leave the zero of the shifts with a hole unsure by about 0.04 eV, or 8% of a shift of 0.5 eV. In five defects' cells, a cutoff of 600 eV or four k-points moved r²SCAN's shifts by at most 0.01 eV, or 2% of their mean size. Between gases, such shifts were within about 5% of those of PySCF with all electrons, though each metal had only two or three gases. No larger cell was tried, and no second code has repeated a film.", "lab_check": "Against hydroxyls' measured O 1s shifts in eight crystalline hydroxides and oxyhydroxides, r²SCAN's were 14% (0.16 eV) off on average, mostly too small, which passes our bar of 25%. LAK's and HSE06's were 12% off. In amorphous InGaZnO₄, ZnGa₂O₄ and ZnAl₂O₄, seven separations of O 1s from a metal's line, less the same in that metal's own oxide, were 92% (0.23 eV) off in r²SCAN, which misses that bar, though the sources themselves scatter by 0.1 to 0.3 eV. The shifts of metal–metal bonds in GaSe and InSe had the right sign and were 33% too small, but are too few for a test. No shift at a vacancy or a hydride was checked.", "series": "XPS shifts: single H atoms in oxygen vacancies in amorphous In–Ga oxide (In:Ga = 3:1)", "cell": {"name": "cell 2, site 136, from a later search", "atoms_with_no_defect": "In54 Ga18 O108", "side_Å": 13.36, "film's_density_g/cm³": 6.51}, "charge": "−1", "hydrogen_is": "H on metal", "metals_about_the_vacant_site_in_the_perfect_film": "In3Ga", "atoms_within_4_Å_of_the_defect_or_described_below,_by_their_numbers_in_this_cell,_xyz_in_Å": "the vacant site: 0.83 -0.70 -0.74; H 179: 0.00 0.00 0.00; Ga 63: 1.45 -0.91 -2.31; In 9: -1.34 0.28 -1.03; In 12: 0.40 -2.49 -0.43; In 51: 2.22 -0.59 1.28; O 129: 0.35 -0.56 2.43; O 166: -0.74 1.78 1.68; O 117: -0.15 0.03 -3.03; O 107: 2.56 0.60 -2.36; O 140: 2.15 -2.60 0.72; Ga 58: -1.50 0.11 2.33; O 155: -0.65 2.47 -1.28; O 80: 2.07 1.45 1.45; O 83: -2.76 -0.32 1.01; O 77: -1.88 -1.91 -1.39; Ga 67: -0.39 3.13 0.50; O 136: -0.87 -2.88 1.21; O 114: 2.48 -2.06 -3.40; O 172: 4.16 -0.39 0.44; In 40: 0.82 1.95 -3.15; O 108: 0.00 -4.05 -1.74; O 137: -3.24 0.67 -1.58; In 19: 0.96 1.61 3.17; In 24: -2.95 -2.36 0.49; In 41: 4.46 0.72 -1.25", "about_this_form": ["A wider search in r²SCAN has since found a lower form at this site and charge.", "In r²SCAN this form's highest filled level lies over the conduction edge or within 0.3 eV of it, so in a larger cell the band may take its electrons.", "Its H is bonded as at charge +1, and metals nearby trap the two further electrons. Except in Ga-rich films with no In, such forms nearly always lie over their site's form at +1 in HSE06, even with the Fermi level at the conduction edge."], "atoms": [{"line": "O 1s of atom 114", "is": "the most changed O within 4 Å", "neighbours_(and_how_many_O_each_metal_has)": "Ga at 1.88 Å (3 O), In at 2.20 Å (6 O), In at 2.20 Å (5 O), In at 2.26 Å (6 O)", "from_the_defect_Å": 3.41, "in_the_perfect_film": "Ga at 1.81 Å (4 O), In at 2.16 Å (6 O), In at 2.18 Å (5 O), In at 2.52 Å (6 O)", "moved_from_there_Å": 0.24, "initial-state_shift_in_r²SCAN_eV": 0.23, "of_which_the_change_from_the_perfect_film_eV": -0.39, "shift_with_the_hole_eV": {"r²SCAN": 0.04, "LAK": -0.01, "HSE06": 0.04}}, {"line": "In 3d of atom 9", "is": "the nearest metal to an H on metal", "neighbours": "O at 2.02, 2.28, 2.31, 2.35 and 2.55 Å; H at 1.72 Å; nearest metal In at 3.27 Å", "from_the_defect_Å": 1.72, "in_the_perfect_film": "O at 2.06, 2.14, 2.21, 2.27, 2.30 and 2.30 Å; nearest metal Ga at 3.10 Å", "moved_from_there_Å": 0.24, "initial-state_shift_in_r²SCAN_eV": 0.28, "of_which_the_change_from_the_perfect_film_eV": 0.01, "shift_with_the_hole_eV": {"r²SCAN": 0.0, "LAK": 0.02, "HSE06": -0.03}}, {"line": "Ga 2p of atom 63", "is": "a metal with a share of the trapped electrons", "neighbours": "O at 1.88, 1.88 and 2.00 Å; nearest metal In at 2.67 Å", "from_the_defect_Å": 1.7, "in_the_perfect_film": "O at 1.81, 1.83, 1.86 and 1.90 Å; nearest metal In at 2.93 Å", "moved_from_there_Å": 0.33, "s_electrons_gained_in_r²SCAN": 0.11, "initial-state_shift_in_r²SCAN_eV": 0.24, "of_which_the_change_from_the_perfect_film_eV": -0.15, "shift_with_the_hole_eV": {"r²SCAN": -0.36, "LAK": -0.36, "HSE06": -0.37}}, {"line": "In 3d of atom 12", "is": "a metal with a share of the trapped electrons", "neighbours": "O at 2.07, 2.10, 2.11 and 2.54 Å; nearest metal Ga at 2.67 Å", "from_the_defect_Å": 1.87, "in_the_perfect_film": "O at 2.03, 2.06, 2.06, 2.17 and 2.31 Å; nearest metal In at 3.11 Å", "moved_from_there_Å": 0.38, "s_electrons_gained_in_r²SCAN": 0.08, "initial-state_shift_in_r²SCAN_eV": 0.05, "of_which_the_change_from_the_perfect_film_eV": 0.11, "shift_with_the_hole_eV": {"r²SCAN": -0.42, "LAK": -0.47, "HSE06": -0.46}}], "other_atoms_within_4_Å": {"columns": "the atom (and its neighbours), its distance from the defect in Å, its initial-state shift in r²SCAN, and the change in that from the perfect film, in eV", "rows": ["In 51 (5 O, was 6 O) 2.45 -0.25 0.14", "O 129 (In3Ga) 2.52 -0.36 -0.12", "O 166 (InGa3, was InGa2) 2.56 -0.32 -0.19", "O 117 (In3Ga) 2.60 0.69 -0.15", "O 107 (In3Ga) 2.70 0.17 -0.03", "O 140 (In3) 2.73 -0.39 0.01", "Ga 58 (5 O) 2.77 -0.09 -0.07", "O 155 (In3Ga) 2.85 0.70 0.06", "O 80 (In3) 2.91 -0.38 -0.24", "O 83 (In3Ga, was In2Ga) 2.95 0.24 0.02", "O 77 (In5, was In4) 3.02 -0.10 -0.14", "Ga 67 (4 O) 3.20 0.33 -0.28", "O 136 (In4) 3.24 -0.10 -0.07", "O 172 (In3) 3.54 -0.44 -0.09", "In 40 (6 O) 3.58 0.15 0.07", "O 108 (In4) 3.60 -0.04 -0.23", "O 137 (In3) 3.67 -0.19 -0.09", "In 19 (6 O, was 5 O) 3.68 -0.39 -0.41", "In 24 (6 O) 3.81 0.24 0.00", "In 41 (5 O) 3.93 -0.23 -0.01"]}, "initial-state_shifts_in_r²SCAN_of_the_cell's_107_O": {"mean_change_from_the_perfect_film_of_the_14_within_4_Å_eV": -0.12, "greatest_eV": {"here": 0.7, "at_the_same_sites_in_the_perfect_film": 0.83}, "number_over_+0.8_eV": {"here": 0, "at_the_same_sites_in_the_perfect_film": 1}}, "rough_addition_to_the_shifts_beside_the_defect_if_it_were_alone,_with_no_background_or_free_carriers,_as_a_point_charge_in_the_film's_calculated_static_permittivity_eV": -0.17, "mean_seconds_for_one_hole_on_16_vCPUs,_with_the_last_two_starting_from_r²SCAN's_orbitals": {"the start in PBEsol": 291, "r²SCAN": 398, "LAK": 578, "HSE06": 2580}, "run_times": ["r²SCAN ground state, with core levels and field gradients, in VASP, 2 runs (180 atoms): 739 to 825 s each on 16 vCPUs (AMD EPYC).", "single points with a core hole in r²SCAN, then LAK, then HSE06, in VASP, 4 runs (180 atoms): 2,838 to 4,886 s each on 16 vCPUs (AMD EPYC, Intel Xeon).", "LAK ground state, with core levels and field gradients, in VASP (180 atoms): 806 s on 16 vCPUs (AMD EPYC).", "HSE06 ground state, with core levels and field gradients, in VASP (180 atoms): 2,552 s on 16 vCPUs (Intel Xeon)."]}